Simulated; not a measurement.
{"formula": "La3Mg2Ag", "space_group": "P4/mmm", "property": "orbital make-up of the electronic states", "method": {"name": "r²SCAN, with Löwdin's projections of the states", "program": "our DFT code", "known_error": "In our tests on 61 crystals, our DFT code and VASP agreed within 0.05 eV on a centre and 1 point on a share nine times in ten, but another choice of orbitals often changes a share by 10 to 60% of itself, and typically moves a centre by 0.1 eV, or by 0.3 for an early metal's d and 0.7 for a metal's p."}, "notes": ["Our DFT code projects the states on free atoms' orbitals, made orthogonal by Löwdin's method, and our own script averages over energy, so counts and shares are approximate.", "A shell's centre is the mean energy of the middle 80% of its filled states, over all its element's atoms, and its marks are the means around their 10% and 90% points. Its count includes its share of the bonds, so a formally empty shell has one too.", "Energies are from the Fermi level, and states are counted down to −12 eV, or −17 for La 5d. A shell may have gaps between its marks, so its centre is a mean and needn't be a level. Weight in a distant band can pull a mark far out, and the centre too.", "Densities of states are of both spins, and are converged to about 5%, except beside narrow peaks and in dips. Those at the Fermi level are averaged over about 0.1 eV, so beside a steep edge they take in its tail.", "The rest of the states lies in shells that aren't named, such as most elements' outer s, or in no orbital, as between the atoms. Most metals' empty p shells aren't projected on, so their neighbours' counts and shares take in part of that weight.", "The d shell of La is wide enough to take in part of the neighbours' states, so its weight in the filled states and at the Fermi level can be too high.", "The f shell of La is empty in the free atom, so its count is mixed in from other states, and its weight in the filled states and at the Fermi level depends much on the projection."], "caution": "The crystal's structure or ground state is in some doubt; see the notes after the results.", "structure": {"cell": {"a": 3.93, "c": 11.709}, "sites": [["La", "1a", 0, 0, 0], ["La", "2g", 0, 0, 0.3444], ["Mg", "2h", 0.5, 0.5, 0.1682], ["Ag", "1d", 0.5, 0.5, 0.5]], "relaxed_in": "r²SCAN", "starting_structure": "a calculated one from the Alexandria database"}, "values": {"filled_shells": {"La 5d": {"electrons_per_atom": 2.6, "centre_eV": -1.22, "lower_mark_eV": -3.2, "upper_mark_eV": -0.2}, "La 4f": {"electrons_per_atom": 0.1, "centre_eV": -0.81, "lower_mark_eV": -3.5, "upper_mark_eV": -0.1}, "Ag 4d": {"electrons_per_atom": 9.7, "centre_eV": -5.0, "lower_mark_eV": -5.2, "upper_mark_eV": -4.8}}, "states_at_the_fermi_level_per_eV_per_atom": 0.79, "mean_states_per_eV_per_atom_in_ranges_from_the_fermi_level": {"−1.5 to 0 eV": 0.84, "−0.3 to 0 eV": 0.89, "0 to 0.3 eV": 0.94, "0 to 1.5 eV": 1.15}, "shares_at_the_fermi_level_percent": {"La 5d": 76, "La 4f": 6, "Ag 4d": 2, "the rest": 16}, "states_at_the_fermi_level_per_eV_per_atom_of_its_element": {"La 5d": 1.21, "La 4f": 0.1, "Ag 4d": 0.072}}, "ground_state": {"method": "r²SCAN", "program": "our DFT code", "energy_above_hull_meV_per_atom": 11, "magnetic_order": "ferromagnetic", "kind_of_order_is_decided_in_this_method": false}, "notes_on_the_results": {"notes": ["Within 1.5 eV of the Fermi level the density of states, per eV and atom and averaged over about 0.1 eV, is highest (2.26) at the upper end of that range. Within 1.5 eV of the Fermi level it is lowest (0.29) at the lower end of that range.", "The remaining notes are on the crystal's structure and ground state.", "The magnetic order is undecided, since the lowest states are too close to rank with confidence. DFT often gives a metal weak moments that the real one lacks, so this one's may not be real."]}, "run_times": {"this_property": ["Our DFT code, r²SCAN single point with density of states, 2 runs (6 atoms, 1,734-point k-mesh for the density of states, spin-polarised): 24 s (243 k-points) and 54 s (980 k-points) on 16 vCPUs (AMD EPYC)."]}}